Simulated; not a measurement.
{"material": "amorphous Si₀.₉Dy₀.₁O₁.₁₉N₀.₅₁ on 4H-SiC", "family": "amorphous insulators on GaN and silicon carbide", "design": {"channel": "4H-SiC", "host": "Si", "guest": "Dy", "share": 0.1, "nitrogen": 0.3}, "what": "one periodic stack of amorphous Si₀.₉Dy₀.₁O₁.₁₉N₀.₅₁ and 4H-SiC(0001), with two interfaces", "formula": "Dy4C120H24N24O56Si157", "method": "Quenched from the melt with the learned potential PET-MAD, and partly relaxed in r²SCAN (our DFT code) with the channel's inner planes held. The barriers use this stack's line-up, HSE06 edges for the channel, and dielectric-dependent PBE0 edges for the vibrating glass. The channel is two mirrored halves, whose backs are capped with hydrogen and face each other across a gap.", "check_against_measurements": {"summary": "Barriers for holes were compared with 18 photoemission values from three groups, mostly of simple oxides on GaN. A change of insulator within one group's values was 0.63 eV off, against 1.03 eV for predicting no change, but among the metal oxides alone it was hardly better than predicting no change. Barriers for electrons failed the same check (1.6 eV off, no better than no change), and oxynitrides, the interface's own dipole and the other properties are unchecked.", "properties": {"barrier for holes": {"bar": "missed, with an error in a change of 0.63 eV, where 0.5 was allowed and predicting no change gives 1.03", "least_change_taken_as_resolved": "0.65 eV"}}, "failed": {"barrier for electrons": "an error in a change of 1.63 eV, against a bar of 0.50 and 1.60 for predicting no change"}}, "known_limit": "Against 12 measured cases on GaN and SiC, ten of this method's conduction edges were within about 0.8 eV, as often high as low. MgO's was about 3 eV too low, and that of an oxide of Al and Ti 1.5 eV too high. So a change in the barrier for electrons between insulators was no better than predicting none. Where our DFT code holds a lanthanide's 4f shell in the core, it uses pslibrary's PAW files with an added f projector. That projector was set by agreement with VASP, so a repeat in VASP isn't wholly independent.", "caveats": ["The learned potential treated Dy as Y. DFT has Dy with its 4f shell in the core, so the edges leave out any 4f levels.", "By our own rule, a cell is partly crystallised if its cations' strongest Bragg peak is over half a perfect crystal's. Glassy ones have 0.15 to 0.4 of it, and some lie between.", "The hybrid's gaps of these glasses can miss those of real films by about 2 eV either way. Silica's is 9.9 eV against a measured 8.9 (Afanas'ev and Stesmans, 2000), and MgO's barriers on GaN are 2.3 eV for holes and 0.1 for electrons, against a measured 1.2 and 2.8 (Supardan and colleagues, 2019)."], "against_photoemission": "This very pair wasn't compared. In the check's SiO₂ on 4H-SiC, the insulator's conduction edge over the channel's valence edge is 0.13 eV above one group's measured value, and the barrier for holes is 0.88 eV above one group's measured value. Nitrogen moves the valence edge, and this design may miss by another amount.", "quench_ps": 13.8, "partly_crystallised": false, "strongest_bragg_peak_of_the_cations": 0.249, "barriers_ev": {"electrons": 2.287, "holes": 1.423}, "r2scan_gap_at_one_k_point_ev": 2.609, "largest_force_left_ev_angstrom": 0.154, "structure_from_learned_potential": {"lattice_angstrom": [[9.228, 5.328, 0.0], [-9.228, 5.328, 0.0], [0.0, 0.0, 46.183]], "sites_fractional": [["Si", 0.9995, 0.5125, 0.5938], ["Si", 0.1679, 0.8403, 0.5929], ["Si", 0.9965, 0.9993, 0.5917], ["Si", 0.1559, 0.3287, 0.5944], ["Si", 0.3315, 0.6734, 0.5926], ["Si", 0.3335, 0.1771, 0.5956], ["Si", 0.4983, 0.5099, 0.5945], ["Si", 0.672, 0.84, 0.594], ["Si", 0.4989, 0.004, 0.5907], ["Si", 0.6679, 0.3349, 0.5929], ["Si", 0.826, 0.6648, 0.5942], ["Si", 0.8306, 0.1702, 0.5917], ["C", 0.1668, 0.6731, 0.5791], ["C", 0.3325, 0.0084, 0.5796], ["C", 0.1639, 0.169, 0.5804], ["C", 0.3252, 0.4994, 0.5818], ["C", 0.5022, 0.8361, 0.5798], ["C", 0.5007, 0.3415, 0.5809], ["C", 0.6643, 0.6711, 0.5795], ["C", 0.8334, 0.0048, 0.5787], ["C", 0.6649, 0.1673, 0.5784], ["C", 0.8321, 0.5037, 0.5796], ["C", 0.9973, 0.8319, 0.5801], ["C", 0.9984, 0.3407, 0.5809], ["Si", 0.1664, 0.6677, 0.5386], ["Si", 0.333, 0.002, 0.5388], ["Si", 0.1666, 0.1674, 0.539], ["Si", 0.3314, 0.4992, 0.5394], ["Si", 0.5009, 0.8336, 0.5387], ["Si", 0.5003, 0.3351, 0.5396], ["Si", 0.6663, 0.6671, 0.5389], ["Si", 0.8328, 0.0002, 0.5383], ["Si", 0.6662, 0.1664, 0.5381], ["Si", 0.8332, 0.5012, 0.5389], ["Si", 0.9994, 0.8324, 0.539], ["Si", 0.0005, 0.335, 0.539], ["C", 0.1667, 0.5, 0.5254], ["C", 0.3333, 0.8333, 0.5254], ["C", 0.1667, 1.0, 0.5254], ["C", 0.3333, 0.3333, 0.5254], ["C", 0.5, 0.6667, 0.5254], ["C", 0.5, 0.1667, 0.5254], ["C", 0.6667, 0.5, 0.5254], ["C", 0.8333, 0.8333, 0.5254], ["C", 0.6667, 1.0, 0.5254], ["C", 0.8333, 0.3333, 0.5254], ["C", 0.0, 0.6667, 0.5254], ["C", 0.0, 0.1667, 0.5254], ["Si", 0.1667, 0.5, 0.4843], ["Si", 0.3333, 0.8333, 0.4843], ["Si", 0.1667, 1.0, 0.4843], ["Si", 0.3333, 0.3333, 0.4843], ["Si", 0.5, 0.6667, 0.4843], ["Si", 0.5, 0.1667, 0.4843], ["Si", 0.6667, 0.5, 0.4843], ["Si", 0.8333, 0.8333, 0.4843], ["Si", 0.6667, 1.0, 0.4843], ["Si", 0.8333, 0.3333, 0.4843], ["Si", 0.0, 0.6667, 0.4843], ["Si", 0.0, 0.1667, 0.4843], ["C", 0.1667, 0.6667, 0.4707], ["C", 0.3333, 0.0, 0.4707], ["C", 0.1667, 0.1667, 0.4707], ["C", 0.3333, 0.5, 0.4707], ["C", 0.5, 0.8333, 0.4707], ["C", 0.5, 0.3333, 0.4707], ["C", 0.6667, 0.6667, 0.4707], ["C", 0.8333, 0.0, 0.4707], ["C", 0.6667, 0.1667, 0.4707], ["C", 0.8333, 0.5, 0.4707], ["C", 0.0, 0.8333, 0.4707], ["C", 0.0, 0.3333, 0.4707], ["Si", 0.1667, 0.6667, 0.4298], ["Si", 0.3333, 0.0, 0.4298], ["Si", 0.1667, 0.1667, 0.4298], ["Si", 0.3333, 0.5, 0.4298], ["Si", 0.5, 0.8333, 0.4298], ["Si", 0.5, 0.3333, 0.4298], ["Si", 0.6667, 0.6667, 0.4298], ["Si", 0.8333, 0.0, 0.4298], ["Si", 0.6667, 0.1667, 0.4298], ["Si", 0.8333, 0.5, 0.4298], ["Si", 0.0, 0.8333, 0.4298], ["Si", 0.0, 0.3333, 0.4298], ["C", 1.0, 0.5, 0.4163], ["C", 0.1667, 0.8333, 0.4163], ["C", 0.0, 0.0, 0.4163], ["C", 0.1667, 0.3333, 0.4163], ["C", 0.3333, 0.6667, 0.4163], ["C", 0.3333, 0.1667, 0.4163], ["C", 0.5, 0.5, 0.4163], ["C", 0.6667, 0.8333, 0.4163], ["C", 0.5, 1.0, 0.4163], ["C", 0.6667, 0.3333, 0.4163], ["C", 0.8333, 0.6667, 0.4163], ["C", 0.8333, 0.1667, 0.4163], ["Si", 1.0, 0.5, 0.3753], ["Si", 0.1667, 0.8333, 0.3753], ["Si", 0.0, 0.0, 0.3753], ["Si", 0.1667, 0.3333, 0.3753], ["Si", 0.3333, 0.6667, 0.3753], ["Si", 0.3333, 0.1667, 0.3753], ["Si", 0.5, 0.5, 0.3753], ["Si", 0.6667, 0.8333, 0.3753], ["Si", 0.5, 1.0, 0.3753], ["Si", 0.6667, 0.3333, 0.3753], ["Si", 0.8333, 0.6667, 0.3753], ["Si", 0.8333, 0.1667, 0.3753], ["C", 0.1667, 0.6667, 0.3617], ["C", 0.3333, 0.0, 0.3617], ["C", 0.1667, 0.1667, 0.3617], ["C", 0.3333, 0.5, 0.3617], ["C", 0.5, 0.8333, 0.3617], ["C", 0.5, 0.3333, 0.3617], ["C", 0.6667, 0.6667, 0.3617], ["C", 0.8333, 0.0, 0.3617], ["C", 0.6667, 0.1667, 0.3617], ["C", 0.8333, 0.5, 0.3617], ["C", 0.0, 0.8333, 0.3617], ["C", 0.0, 0.3333, 0.3617], ["H", 0.1667, 0.6667, 0.3385], ["H", 0.3333, 0.0, 0.3385], ["H", 0.1667, 0.1667, 0.3385], ["H", 0.3333, 0.5, 0.3385], ["H", 0.5, 0.8333, 0.3385], ["H", 0.5, 0.3333, 0.3385], ["H", 0.6667, 0.6667, 0.3385], ["H", 0.8333, 0.0, 0.3385], ["H", 0.6667, 0.1667, 0.3385], ["H", 0.8333, 0.5, 0.3385], ["H", 0.0, 0.8333, 0.3385], ["H", 0.0, 0.3333, 0.3385], ["Si", 0.0066, 0.4969, 0.9995], ["Si", 0.1627, 0.8238, 0.9979], ["Si", 0.0061, 0.0002, 0.9997], ["Si", 0.1676, 0.3308, 0.0005], ["Si", 0.3343, 0.669, 0.9986], ["Si", 0.3352, 0.1685, 0.0017], ["Si", 0.5025, 0.5001, 0.0013], ["Si", 0.6646, 0.8278, 0.0023], ["Si", 0.5068, 0.9984, 0.0006], ["Si", 0.6647, 0.3284, 0.0002], ["Si", 0.8311, 0.6667, 0.9988], ["Si", 0.8358, 0.1681, 0.9991], ["C", 0.1681, 0.6654, 0.0138], ["C", 0.3333, 0.9973, 0.0107], ["C", 0.1696, 0.1659, 0.0146], ["C", 0.3343, 0.5011, 0.0125], ["C", 0.4992, 0.8313, 0.0149], ["C", 0.5005, 0.3318, 0.0146], ["C", 0.6682, 0.6639, 0.0154], ["C", 0.8361, 0.999, 0.0124], ["C", 0.6684, 0.1661, 0.0139], ["C", 0.8349, 0.4986, 0.0111], ["C", 0.0005, 0.8306, 0.0123], ["C", 0.002, 0.3314, 0.0146], ["Si", 0.167, 0.6664, 0.0544], ["Si", 0.3329, 0.999, 0.0539], ["Si", 0.1671, 0.1668, 0.0551], ["Si", 0.3333, 0.5009, 0.0541], ["Si", 0.4993, 0.8326, 0.055], ["Si", 0.4999, 0.333, 0.0552], ["Si", 0.6671, 0.6663, 0.0553], ["Si", 0.8343, 0.0003, 0.0541], ["Si", 0.6673, 0.1666, 0.0547], ["Si", 0.8338, 0.4999, 0.0537], ["Si", 0.9998, 0.8324, 0.054], ["Si", 0.0004, 0.3333, 0.0547], ["C", 0.1667, 0.5, 0.068], ["C", 0.3333, 0.8333, 0.068], ["C", 0.1667, 1.0, 0.068], ["C", 0.3333, 0.3333, 0.068], ["C", 0.5, 0.6667, 0.068], ["C", 0.5, 0.1667, 0.068], ["C", 0.6667, 0.5, 0.068], ["C", 0.8333, 0.8333, 0.068], ["C", 0.6667, 1.0, 0.068], ["C", 0.8333, 0.3333, 0.068], ["C", 0.0, 0.6667, 0.068], ["C", 0.0, 0.1667, 0.068], ["Si", 0.1667, 0.5, 0.109], ["Si", 0.3333, 0.8333, 0.109], ["Si", 0.1667, 1.0, 0.109], ["Si", 0.3333, 0.3333, 0.109], ["Si", 0.5, 0.6667, 0.109], ["Si", 0.5, 0.1667, 0.109], ["Si", 0.6667, 0.5, 0.109], ["Si", 0.8333, 0.8333, 0.109], ["Si", 0.6667, 1.0, 0.109], ["Si", 0.8333, 0.3333, 0.109], ["Si", 0.0, 0.6667, 0.109], ["Si", 0.0, 0.1667, 0.109], ["C", 0.1667, 0.6667, 0.1227], ["C", 0.3333, 0.0, 0.1227], ["C", 0.1667, 0.1667, 0.1227], ["C", 0.3333, 0.5, 0.1227], ["C", 0.5, 0.8333, 0.1227], ["C", 0.5, 0.3333, 0.1227], ["C", 0.6667, 0.6667, 0.1227], ["C", 0.8333, 0.0, 0.1227], ["C", 0.6667, 0.1667, 0.1227], ["C", 0.8333, 0.5, 0.1227], ["C", 0.0, 0.8333, 0.1227], ["C", 0.0, 0.3333, 0.1227], ["Si", 0.1667, 0.6667, 0.1636], ["Si", 0.3333, 0.0, 0.1636], ["Si", 0.1667, 0.1667, 0.1636], ["Si", 0.3333, 0.5, 0.1636], ["Si", 0.5, 0.8333, 0.1636], ["Si", 0.5, 0.3333, 0.1636], ["Si", 0.6667, 0.6667, 0.1636], ["Si", 0.8333, 0.0, 0.1636], ["Si", 0.6667, 0.1667, 0.1636], ["Si", 0.8333, 0.5, 0.1636], ["Si", 0.0, 0.8333, 0.1636], ["Si", 0.0, 0.3333, 0.1636], ["C", 1.0, 0.5, 0.1771], ["C", 0.1667, 0.8333, 0.1771], ["C", 0.0, 0.0, 0.1771], ["C", 0.1667, 0.3333, 0.1771], ["C", 0.3333, 0.6667, 0.1771], ["C", 0.3333, 0.1667, 0.1771], ["C", 0.5, 0.5, 0.1771], ["C", 0.6667, 0.8333, 0.1771], ["C", 0.5, 1.0, 0.1771], ["C", 0.6667, 0.3333, 0.1771], ["C", 0.8333, 0.6667, 0.1771], ["C", 0.8333, 0.1667, 0.1771], ["Si", 1.0, 0.5, 0.2181], ["Si", 0.1667, 0.8333, 0.2181], ["Si", 0.0, 0.0, 0.2181], ["Si", 0.1667, 0.3333, 0.2181], ["Si", 0.3333, 0.6667, 0.2181], ["Si", 0.3333, 0.1667, 0.2181], ["Si", 0.5, 0.5, 0.2181], ["Si", 0.6667, 0.8333, 0.2181], ["Si", 0.5, 1.0, 0.2181], ["Si", 0.6667, 0.3333, 0.2181], ["Si", 0.8333, 0.6667, 0.2181], ["Si", 0.8333, 0.1667, 0.2181], ["C", 0.1667, 0.6667, 0.2317], ["C", 0.3333, 0.0, 0.2317], ["C", 0.1667, 0.1667, 0.2317], ["C", 0.3333, 0.5, 0.2317], ["C", 0.5, 0.8333, 0.2317], ["C", 0.5, 0.3333, 0.2317], ["C", 0.6667, 0.6667, 0.2317], ["C", 0.8333, 0.0, 0.2317], ["C", 0.6667, 0.1667, 0.2317], ["C", 0.8333, 0.5, 0.2317], ["C", 0.0, 0.8333, 0.2317], ["C", 0.0, 0.3333, 0.2317], ["H", 0.1667, 0.6667, 0.2549], ["H", 0.3333, 0.0, 0.2549], ["H", 0.1667, 0.1667, 0.2549], ["H", 0.3333, 0.5, 0.2549], ["H", 0.5, 0.8333, 0.2549], ["H", 0.5, 0.3333, 0.2549], ["H", 0.6667, 0.6667, 0.2549], ["H", 0.8333, 0.0, 0.2549], ["H", 0.6667, 0.1667, 0.2549], ["H", 0.8333, 0.5, 0.2549], ["H", 0.0, 0.8333, 0.2549], ["H", 0.0, 0.3333, 0.2549], ["O", 0.8388, 0.1771, 0.6268], ["O", 0.5467, 0.6437, 0.7311], ["O", 0.8101, 0.1573, 0.7323], ["Si", 0.338, 0.8472, 0.6411], ["N", 0.1279, 0.6324, 0.91], ["N", 0.9988, 0.3088, 0.9133], ["Si", 0.469, 0.818, 0.6947], ["Si", 0.4297, 0.0436, 0.8896], ["N", 0.8843, 0.5927, 0.6798], ["Si", 0.4709, 0.5622, 0.6636], ["Si", 0.8437, 0.8416, 0.6435], ["N", 0.6325, 0.7948, 0.9662], ["Si", 0.4824, 0.6969, 0.8497], ["Si", 0.943, 0.7531, 0.6986], ["N", 0.1533, 0.3069, 0.9633], ["O", 0.9618, 0.3764, 0.6697], ["O", 0.6479, 0.7924, 0.864], ["Si", 0.5079, 0.3407, 0.9503], ["Si", 0.5551, 0.6705, 0.7661], ["Si", 0.9416, 0.1548, 0.7492], ["N", 0.3323, 0.1947, 0.6319], ["O", 0.4465, 0.5059, 0.7774], ["O", 0.1653, 0.7056, 0.8515], ["Dy", 0.1389, 0.2468, 0.8759], ["O", 0.0738, 0.439, 0.8636], ["Si", 0.0661, 0.5469, 0.8378], ["O", 0.1471, 0.7895, 0.9626], ["N", 0.9191, 0.8752, 0.6778], ["O", 0.7028, 0.8527, 0.6295], ["O", 0.2367, 0.1286, 0.8439], ["O", 0.4448, 0.8029, 0.8312], ["Si", 0.39, 0.4249, 0.8081], ["O", 0.3374, 0.4037, 0.6717], ["Si", 0.2494, 0.2527, 0.6539], ["O", 0.4643, 0.3258, 0.8163], ["O", 0.9805, 0.9798, 0.6267], ["O", 0.4805, 0.2177, 0.8681], ["O", 0.9589, 0.7075, 0.8802], ["O", 0.9234, 0.266, 0.811], ["O", 0.3345, 0.7035, 0.6278], ["O", 0.5457, 0.0254, 0.8679], ["O", 0.4819, 0.9905, 0.6267], ["O", 0.49, 0.5438, 0.6289], ["O", 0.6287, 0.3081, 0.9648], ["O", 0.8778, 0.0501, 0.779], ["Si", 0.1658, 0.6587, 0.9467], ["Si", 0.2181, 0.7887, 0.7], ["Si", 0.8389, 0.5452, 0.8694], ["N", 0.9033, 0.1168, 0.6793], ["O", 0.6393, 0.6706, 0.916], ["N", 0.8482, 0.1923, 0.963], ["Si", 0.8563, 0.0908, 0.8137], ["O", 0.0085, 0.5429, 0.6287], ["Dy", 0.5306, 0.1861, 0.6589], ["O", 0.3397, 0.2012, 0.963], ["N", 0.2048, 0.3056, 0.8081], ["O", 0.8992, 0.518, 0.8383], ["O", 0.1209, 0.2876, 0.6342], ["O", 0.8083, 0.6773, 0.9634], ["O", 0.6569, 0.136, 0.6862], ["N", 0.1638, 0.012, 0.7906], ["Si", 0.1374, 0.7604, 0.8835], ["Si", 0.0178, 0.4566, 0.8969], ["O", 0.3427, 0.7802, 0.724], ["O", 0.1709, 0.1598, 0.9149], ["Si", 0.7535, 0.081, 0.7007], ["O", 0.0481, 0.0168, 0.9648], ["N", 0.6449, 0.6489, 0.6767], ["O", 0.5311, 0.9876, 0.9656], ["O", 0.4169, 0.6682, 0.6778], ["Dy", 0.7149, 0.1345, 0.9226], ["O", 0.6835, 0.32, 0.6265], ["Si", 0.3744, 0.8326, 0.7602], ["O", 0.8516, 0.4305, 0.8919], ["Si", 0.1313, 0.1129, 0.816], ["N", 0.1022, 0.825, 0.7156], ["N", 0.0407, 0.4948, 0.9627], ["O", 0.4457, 0.5607, 0.8299], ["Si", 0.9959, 0.5396, 0.6641], ["N", 0.6462, 0.8902, 0.7041], ["O", 0.1939, 0.8465, 0.6288], ["Si", 0.4041, 0.1786, 0.8354], ["N", 0.5221, 0.4956, 0.9641], ["O", 0.5162, 0.1272, 0.9175], ["O", 0.6871, 0.0315, 0.8205], ["O", 0.4198, 0.0046, 0.7613], ["N", 0.4202, 0.0437, 0.819], ["Si", 0.7272, 0.5568, 0.6619], ["N", 0.372, 0.8914, 0.6772], ["Si", 0.1666, 0.1662, 0.9486], ["Si", 0.0102, 0.3252, 0.95], ["O", 0.4112, 0.6547, 0.8824], ["O", 0.4788, 0.7733, 0.77], ["O", 0.5318, 0.3703, 0.9167], ["O", 0.8182, 0.7354, 0.7235], ["O", 0.1643, 0.1385, 0.6794], ["O", 0.1484, 0.642, 0.6802], ["Si", 0.2996, 0.9717, 0.7891], ["N", 0.9725, 0.0624, 0.8332], ["O", 0.0555, 0.3193, 0.7613], ["O", 0.6689, 0.4991, 0.8686], ["O", 0.3702, 0.3836, 0.8751], ["N", 0.8095, 0.6707, 0.6312], ["Si", 0.5098, 0.8362, 0.9504], ["N", 0.2595, 0.9279, 0.8897], ["O", 0.128, 0.52, 0.8076], ["N", 0.9957, 0.0542, 0.7301], ["O", 0.5971, 0.4003, 0.6689], ["N", 0.3378, 0.697, 0.9602], ["N", 0.5766, 0.8885, 0.917], ["Dy", 0.9435, 0.8792, 0.7636], ["Si", 0.0827, 0.3572, 0.796], ["Si", 0.0041, 0.048, 0.6936], ["O", 0.7172, 0.7485, 0.7776], ["Si", 0.6754, 0.7386, 0.7085], ["O", 0.2369, 0.7933, 0.782], ["Si", 0.5755, 0.758, 0.8969], ["Si", 0.5274, 0.9775, 0.834], ["Si", 0.6561, 0.6625, 0.9507], ["Si", 0.9525, 0.2401, 0.653], ["Si", 0.5127, 0.3809, 0.8826]]}, "structure_after_r2scan": {"lattice_angstrom": [[9.228, 5.328, 0.0], [-9.228, 5.328, 0.0], [0.0, 0.0, 46.183]], "sites_fractional": [["Si", 0.9993, 0.5104, 0.594], ["Si", 0.1679, 0.8386, 0.593], ["Si", 0.9967, 0.9984, 0.5918], ["Si", 0.1566, 0.3277, 0.5941], ["Si", 0.3317, 0.6725, 0.5929], ["Si", 0.3332, 0.1752, 0.5955], ["Si", 0.4985, 0.5086, 0.5944], ["Si", 0.672, 0.8385, 0.594], ["Si", 0.4988, 0.0026, 0.5909], ["Si", 0.6678, 0.3338, 0.5929], ["Si", 0.8266, 0.6639, 0.5942], ["Si", 0.8306, 0.1688, 0.5918], ["C", 0.1664, 0.6712, 0.5792], ["C", 0.3327, 0.0068, 0.5796], ["C", 0.1637, 0.1677, 0.5803], ["C", 0.3256, 0.4989, 0.5819], ["C", 0.5024, 0.8352, 0.5799], ["C", 0.5006, 0.3402, 0.5809], ["C", 0.6645, 0.6698, 0.5795], ["C", 0.8335, 0.0039, 0.5787], ["C", 0.6647, 0.1662, 0.5785], ["C", 0.8322, 0.5024, 0.5797], ["C", 0.9978, 0.8315, 0.5801], ["C", 0.9986, 0.3394, 0.5809], ["Si", 0.1663, 0.6674, 0.5387], ["Si", 0.333, 0.0017, 0.5389], ["Si", 0.1664, 0.167, 0.5391], ["Si", 0.3313, 0.4991, 0.5395], ["Si", 0.5012, 0.8334, 0.5389], ["Si", 0.5004, 0.335, 0.5397], ["Si", 0.6663, 0.6669, 0.539], ["Si", 0.8328, 0.0001, 0.5385], ["Si", 0.6661, 0.1661, 0.5383], ["Si", 0.8331, 0.5009, 0.539], ["Si", 0.9995, 0.8322, 0.5391], ["Si", 0.0005, 0.3349, 0.5391], ["C", 0.1667, 0.5, 0.5254], ["C", 0.3333, 0.8333, 0.5254], ["C", 0.1667, 1.0, 0.5254], ["C", 0.3333, 0.3333, 0.5254], ["C", 0.5, 0.6667, 0.5254], ["C", 0.5, 0.1667, 0.5254], ["C", 0.6667, 0.5, 0.5254], ["C", 0.8333, 0.8333, 0.5254], ["C", 0.6667, 1.0, 0.5254], ["C", 0.8333, 0.3333, 0.5254], ["C", 0.0, 0.6667, 0.5254], ["C", 0.0, 0.1667, 0.5254], ["Si", 0.1667, 0.5, 0.4843], ["Si", 0.3333, 0.8333, 0.4843], ["Si", 0.1667, 1.0, 0.4843], ["Si", 0.3333, 0.3333, 0.4843], ["Si", 0.5, 0.6667, 0.4843], ["Si", 0.5, 0.1667, 0.4843], ["Si", 0.6667, 0.5, 0.4843], ["Si", 0.8333, 0.8333, 0.4843], ["Si", 0.6667, 1.0, 0.4843], ["Si", 0.8333, 0.3333, 0.4843], ["Si", 0.0, 0.6667, 0.4843], ["Si", 0.0, 0.1667, 0.4843], ["C", 0.1667, 0.6667, 0.4707], ["C", 0.3333, 0.0, 0.4707], ["C", 0.1667, 0.1667, 0.4707], ["C", 0.3333, 0.5, 0.4707], ["C", 0.5, 0.8333, 0.4707], ["C", 0.5, 0.3333, 0.4707], ["C", 0.6667, 0.6667, 0.4707], ["C", 0.8333, 0.0, 0.4707], ["C", 0.6667, 0.1667, 0.4707], ["C", 0.8333, 0.5, 0.4707], ["C", 0.0, 0.8333, 0.4707], ["C", 0.0, 0.3333, 0.4707], ["Si", 0.1667, 0.6667, 0.4298], ["Si", 0.3333, 0.0, 0.4298], ["Si", 0.1667, 0.1667, 0.4298], ["Si", 0.3333, 0.5, 0.4298], ["Si", 0.5, 0.8333, 0.4298], ["Si", 0.5, 0.3333, 0.4298], ["Si", 0.6667, 0.6667, 0.4298], ["Si", 0.8333, 0.0, 0.4298], ["Si", 0.6667, 0.1667, 0.4298], ["Si", 0.8333, 0.5, 0.4298], ["Si", 0.0, 0.8333, 0.4298], ["Si", 0.0, 0.3333, 0.4298], ["C", 1.0, 0.5, 0.4163], ["C", 0.1667, 0.8333, 0.4163], ["C", 0.0, 0.0, 0.4163], ["C", 0.1667, 0.3333, 0.4163], ["C", 0.3333, 0.6667, 0.4163], ["C", 0.3333, 0.1667, 0.4163], ["C", 0.5, 0.5, 0.4163], ["C", 0.6667, 0.8333, 0.4163], ["C", 0.5, 1.0, 0.4163], ["C", 0.6667, 0.3333, 0.4163], ["C", 0.8333, 0.6667, 0.4163], ["C", 0.8333, 0.1667, 0.4163], ["Si", 1.0, 0.5, 0.3753], ["Si", 0.1667, 0.8333, 0.3753], ["Si", 0.0, 0.0, 0.3753], ["Si", 0.1667, 0.3333, 0.3753], ["Si", 0.3333, 0.6667, 0.3753], ["Si", 0.3333, 0.1667, 0.3753], ["Si", 0.5, 0.5, 0.3753], ["Si", 0.6667, 0.8333, 0.3753], ["Si", 0.5, 1.0, 0.3753], ["Si", 0.6667, 0.3333, 0.3753], ["Si", 0.8333, 0.6667, 0.3753], ["Si", 0.8333, 0.1667, 0.3753], ["C", 0.1667, 0.6667, 0.3617], ["C", 0.3333, 0.0, 0.3617], ["C", 0.1667, 0.1667, 0.3617], ["C", 0.3333, 0.5, 0.3617], ["C", 0.5, 0.8333, 0.3617], ["C", 0.5, 0.3333, 0.3617], ["C", 0.6667, 0.6667, 0.3617], ["C", 0.8333, 0.0, 0.3617], ["C", 0.6667, 0.1667, 0.3617], ["C", 0.8333, 0.5, 0.3617], ["C", 0.0, 0.8333, 0.3617], ["C", 0.0, 0.3333, 0.3617], ["H", 0.1667, 0.6667, 0.3385], ["H", 0.3333, 0.0, 0.3385], ["H", 0.1667, 0.1667, 0.3385], ["H", 0.3333, 0.5, 0.3385], ["H", 0.5, 0.8333, 0.3385], ["H", 0.5, 0.3333, 0.3385], ["H", 0.6667, 0.6667, 0.3385], ["H", 0.8333, 0.0, 0.3385], ["H", 0.6667, 0.1667, 0.3385], ["H", 0.8333, 0.5, 0.3385], ["H", 0.0, 0.8333, 0.3385], ["H", 0.0, 0.3333, 0.3385], ["Si", 0.0065, 0.4964, 0.9995], ["Si", 0.1623, 0.8232, 0.9979], ["Si", 0.0062, 0.9994, 0.9998], ["Si", 0.1674, 0.33, 0.0005], ["Si", 0.3344, 0.6693, 0.9986], ["Si", 0.335, 0.1676, 0.0016], ["Si", 0.5028, 0.4993, 0.0012], ["Si", 0.6646, 0.8271, 0.0022], ["Si", 0.5075, 0.9983, 0.0005], ["Si", 0.6645, 0.3275, 0.0002], ["Si", 0.8314, 0.6666, 0.999], ["Si", 0.8358, 0.1681, 0.9994], ["C", 0.168, 0.6651, 0.0139], ["C", 0.3336, 0.9966, 0.0104], ["C", 0.1699, 0.1656, 0.0147], ["C", 0.3347, 0.5008, 0.0123], ["C", 0.4995, 0.8314, 0.015], ["C", 0.5004, 0.3309, 0.0146], ["C", 0.6684, 0.6634, 0.0155], ["C", 0.8361, 0.9983, 0.0124], ["C", 0.668, 0.1656, 0.014], ["C", 0.8346, 0.498, 0.011], ["C", 0.0008, 0.8303, 0.0125], ["C", 0.0024, 0.3313, 0.0147], ["Si", 0.167, 0.6663, 0.0543], ["Si", 0.3329, 0.9989, 0.0537], ["Si", 0.1671, 0.1666, 0.055], ["Si", 0.3333, 0.5008, 0.054], ["Si", 0.4993, 0.8326, 0.055], ["Si", 0.4999, 0.3329, 0.0551], ["Si", 0.6671, 0.666, 0.0552], ["Si", 0.8342, 0.0, 0.0539], ["Si", 0.6672, 0.1665, 0.0546], ["Si", 0.8337, 0.4997, 0.0536], ["Si", 0.9998, 0.8323, 0.0539], ["Si", 0.0004, 0.3331, 0.0547], ["C", 0.1667, 0.5, 0.068], ["C", 0.3333, 0.8333, 0.068], ["C", 0.1667, 1.0, 0.068], ["C", 0.3333, 0.3333, 0.068], ["C", 0.5, 0.6667, 0.068], ["C", 0.5, 0.1667, 0.068], ["C", 0.6667, 0.5, 0.068], ["C", 0.8333, 0.8333, 0.068], ["C", 0.6667, 1.0, 0.068], ["C", 0.8333, 0.3333, 0.068], ["C", 0.0, 0.6667, 0.068], ["C", 0.0, 0.1667, 0.068], ["Si", 0.1667, 0.5, 0.109], ["Si", 0.3333, 0.8333, 0.109], ["Si", 0.1667, 1.0, 0.109], ["Si", 0.3333, 0.3333, 0.109], ["Si", 0.5, 0.6667, 0.109], ["Si", 0.5, 0.1667, 0.109], ["Si", 0.6667, 0.5, 0.109], ["Si", 0.8333, 0.8333, 0.109], ["Si", 0.6667, 1.0, 0.109], ["Si", 0.8333, 0.3333, 0.109], ["Si", 0.0, 0.6667, 0.109], ["Si", 0.0, 0.1667, 0.109], ["C", 0.1667, 0.6667, 0.1227], ["C", 0.3333, 0.0, 0.1227], ["C", 0.1667, 0.1667, 0.1227], ["C", 0.3333, 0.5, 0.1227], ["C", 0.5, 0.8333, 0.1227], ["C", 0.5, 0.3333, 0.1227], ["C", 0.6667, 0.6667, 0.1227], ["C", 0.8333, 0.0, 0.1227], ["C", 0.6667, 0.1667, 0.1227], ["C", 0.8333, 0.5, 0.1227], ["C", 0.0, 0.8333, 0.1227], ["C", 0.0, 0.3333, 0.1227], ["Si", 0.1667, 0.6667, 0.1636], ["Si", 0.3333, 0.0, 0.1636], ["Si", 0.1667, 0.1667, 0.1636], ["Si", 0.3333, 0.5, 0.1636], ["Si", 0.5, 0.8333, 0.1636], ["Si", 0.5, 0.3333, 0.1636], ["Si", 0.6667, 0.6667, 0.1636], ["Si", 0.8333, 0.0, 0.1636], ["Si", 0.6667, 0.1667, 0.1636], ["Si", 0.8333, 0.5, 0.1636], ["Si", 0.0, 0.8333, 0.1636], ["Si", 0.0, 0.3333, 0.1636], ["C", 1.0, 0.5, 0.1771], ["C", 0.1667, 0.8333, 0.1771], ["C", 0.0, 0.0, 0.1771], ["C", 0.1667, 0.3333, 0.1771], ["C", 0.3333, 0.6667, 0.1771], ["C", 0.3333, 0.1667, 0.1771], ["C", 0.5, 0.5, 0.1771], ["C", 0.6667, 0.8333, 0.1771], ["C", 0.5, 1.0, 0.1771], ["C", 0.6667, 0.3333, 0.1771], ["C", 0.8333, 0.6667, 0.1771], ["C", 0.8333, 0.1667, 0.1771], ["Si", 1.0, 0.5, 0.2181], ["Si", 0.1667, 0.8333, 0.2181], ["Si", 0.0, 0.0, 0.2181], ["Si", 0.1667, 0.3333, 0.2181], ["Si", 0.3333, 0.6667, 0.2181], ["Si", 0.3333, 0.1667, 0.2181], ["Si", 0.5, 0.5, 0.2181], ["Si", 0.6667, 0.8333, 0.2181], ["Si", 0.5, 1.0, 0.2181], ["Si", 0.6667, 0.3333, 0.2181], ["Si", 0.8333, 0.6667, 0.2181], ["Si", 0.8333, 0.1667, 0.2181], ["C", 0.1667, 0.6667, 0.2317], ["C", 0.3333, 0.0, 0.2317], ["C", 0.1667, 0.1667, 0.2317], ["C", 0.3333, 0.5, 0.2317], ["C", 0.5, 0.8333, 0.2317], ["C", 0.5, 0.3333, 0.2317], ["C", 0.6667, 0.6667, 0.2317], ["C", 0.8333, 0.0, 0.2317], ["C", 0.6667, 0.1667, 0.2317], ["C", 0.8333, 0.5, 0.2317], ["C", 0.0, 0.8333, 0.2317], ["C", 0.0, 0.3333, 0.2317], ["H", 0.1667, 0.6667, 0.2549], ["H", 0.3333, 0.0, 0.2549], ["H", 0.1667, 0.1667, 0.2549], ["H", 0.3333, 0.5, 0.2549], ["H", 0.5, 0.8333, 0.2549], ["H", 0.5, 0.3333, 0.2549], ["H", 0.6667, 0.6667, 0.2549], ["H", 0.8333, 0.0, 0.2549], ["H", 0.6667, 0.1667, 0.2549], ["H", 0.8333, 0.5, 0.2549], ["H", 0.0, 0.8333, 0.2549], ["H", 0.0, 0.3333, 0.2549], ["O", 0.8368, 0.1741, 0.627], ["O", 0.5436, 0.6372, 0.7311], ["O", 0.813, 0.1576, 0.7315], ["Si", 0.3376, 0.8463, 0.6413], ["N", 0.1255, 0.63, 0.91], ["N", 0.9951, 0.3058, 0.9135], ["Si", 0.4676, 0.814, 0.6949], ["Si", 0.4277, 0.0409, 0.8892], ["N", 0.8832, 0.5882, 0.6798], ["Si", 0.4715, 0.5591, 0.6636], ["Si", 0.8446, 0.8402, 0.6436], ["N", 0.6305, 0.7911, 0.9663], ["Si", 0.4813, 0.6943, 0.85], ["Si", 0.9424, 0.7489, 0.6987], ["N", 0.1519, 0.3044, 0.9633], ["O", 0.9605, 0.371, 0.6697], ["O", 0.6483, 0.7898, 0.8637], ["Si", 0.5075, 0.3393, 0.95], ["Si", 0.5496, 0.6642, 0.7661], ["Si", 0.9422, 0.1517, 0.7487], ["N", 0.3322, 0.1924, 0.6319], ["O", 0.4416, 0.5002, 0.7777], ["O", 0.1629, 0.7002, 0.8514], ["Dy", 0.1356, 0.2421, 0.8755], ["O", 0.0699, 0.4339, 0.8635], ["Si", 0.0632, 0.5419, 0.8377], ["O", 0.1429, 0.7862, 0.9628], ["N", 0.921, 0.8718, 0.6778], ["O", 0.7038, 0.8509, 0.6296], ["O", 0.2302, 0.1232, 0.8443], ["O", 0.4425, 0.8001, 0.8319], ["Si", 0.3854, 0.4203, 0.8086], ["O", 0.3378, 0.4004, 0.6715], ["Si", 0.2487, 0.2497, 0.6538], ["O", 0.4582, 0.3202, 0.8167], ["O", 0.9809, 0.9787, 0.6269], ["O", 0.4757, 0.2131, 0.868], ["O", 0.9567, 0.7045, 0.8797], ["O", 0.9196, 0.2614, 0.8103], ["O", 0.3352, 0.7034, 0.6281], ["O", 0.5465, 0.0253, 0.868], ["O", 0.4821, 0.9902, 0.6271], ["O", 0.4909, 0.5422, 0.6289], ["O", 0.6271, 0.3051, 0.9646], ["O", 0.8737, 0.0461, 0.7782], ["Si", 0.165, 0.6581, 0.9466], ["Si", 0.2154, 0.7817, 0.7003], ["Si", 0.8364, 0.5421, 0.8691], ["N", 0.9018, 0.1111, 0.679], ["O", 0.6433, 0.6715, 0.916], ["N", 0.8482, 0.1939, 0.9634], ["Si", 0.851, 0.0858, 0.8128], ["O", 0.0083, 0.54, 0.6289], ["Dy", 0.5308, 0.1867, 0.6591], ["O", 0.3391, 0.2013, 0.963], ["N", 0.2003, 0.3013, 0.8091], ["O", 0.8963, 0.5138, 0.838], ["O", 0.1199, 0.2846, 0.6344], ["O", 0.8095, 0.6785, 0.9637], ["O", 0.654, 0.1295, 0.6858], ["N", 0.1596, 0.0072, 0.7908], ["Si", 0.1353, 0.7572, 0.8831], ["Si", 0.0151, 0.4535, 0.8969], ["O", 0.3392, 0.7738, 0.7244], ["O", 0.1672, 0.1562, 0.9148], ["Si", 0.7527, 0.077, 0.7003], ["O", 0.0488, 0.0156, 0.965], ["N", 0.6451, 0.6472, 0.6767], ["O", 0.5372, 0.9883, 0.9656], ["O", 0.4172, 0.6642, 0.6782], ["Dy", 0.7106, 0.136, 0.9238], ["O", 0.6822, 0.32, 0.6267], ["Si", 0.3693, 0.8263, 0.7605], ["O", 0.8493, 0.4283, 0.8917], ["Si", 0.1252, 0.1065, 0.8161], ["N", 0.1, 0.8177, 0.7162], ["N", 0.0432, 0.4943, 0.9629], ["O", 0.4426, 0.5573, 0.8303], ["Si", 0.9944, 0.5344, 0.6642], ["N", 0.6447, 0.8865, 0.7047], ["O", 0.1938, 0.8454, 0.6289], ["Si", 0.3971, 0.1723, 0.8355], ["N", 0.5244, 0.4942, 0.964], ["O", 0.5095, 0.1224, 0.9178], ["O", 0.6826, 0.0294, 0.82], ["O", 0.4173, 0.9986, 0.7619], ["N", 0.4129, 0.0367, 0.8195], ["Si", 0.7278, 0.5555, 0.6618], ["N", 0.3684, 0.8846, 0.6776], ["Si", 0.1654, 0.1647, 0.9485], ["Si", 0.0098, 0.3245, 0.9501], ["O", 0.4131, 0.6531, 0.883], ["O", 0.4721, 0.7653, 0.7702], ["O", 0.5296, 0.3671, 0.9164], ["O", 0.8165, 0.7316, 0.7235], ["O", 0.1644, 0.1371, 0.6795], ["O", 0.1457, 0.6343, 0.681], ["Si", 0.2941, 0.9658, 0.7893], ["N", 0.9657, 0.0559, 0.8324], ["O", 0.0562, 0.3147, 0.7613], ["O", 0.6657, 0.4949, 0.8683], ["O", 0.3664, 0.3791, 0.8751], ["N", 0.8113, 0.6701, 0.6313], ["Si", 0.5109, 0.835, 0.9501], ["N", 0.2572, 0.9254, 0.8889], ["O", 0.1247, 0.5151, 0.8075], ["N", 0.9942, 0.0489, 0.7299], ["O", 0.5969, 0.3998, 0.6691], ["N", 0.3378, 0.7003, 0.9604], ["N", 0.5799, 0.889, 0.9169], ["Dy", 0.9375, 0.8723, 0.7637], ["Si", 0.08, 0.3526, 0.796], ["Si", 0.004, 0.0438, 0.6935], ["O", 0.7117, 0.744, 0.7778], ["Si", 0.6728, 0.734, 0.7088], ["O", 0.2308, 0.787, 0.782], ["Si", 0.5785, 0.7578, 0.8969], ["Si", 0.5242, 0.9749, 0.8342], ["Si", 0.6574, 0.6615, 0.9508], ["Si", 0.951, 0.2352, 0.6529], ["Si", 0.5092, 0.3766, 0.8822]]}, "definitions": "The barrier for holes is the channel's valence edge less the insulator's, and that for electrons is the insulator's conduction edge less the channel's. By our own rule, the glass's valence edge passes over one filled level for every 20 anions, which in oxides usually puts it 0.2 to 0.7 eV under the highest, and with nitrogen can put it further. Its conduction edge passes over up to as many empty levels that are spread over fewer than ten atoms.", "run_times": ["r²SCAN and HSE06 on the channel's crystal in our DFT code (8 atoms): 8 s on 16 vCPUs (Intel Xeon).", "melt, quench and vibrations of the glass with PET-MAD, 6 runs (116 atoms): 1,328 to 1,406 s each on 4 vCPUs (Intel Xeon).", "r²SCAN relaxation of the glass in our DFT code, 6 runs (116 atoms): 171 to 316 s each on 16 vCPUs (Intel Xeon).", "levels of the glass in our DFT code, once with HSE06 and twice with dielectric-dependent PBE0, 6 runs (116 atoms): 232 to 389 s each on 16 vCPUs (Intel Xeon).", "melt and quench of the insulator on the channel with PET-MAD, 10 runs (289 atoms): 1,387 to 4,582 s each on 16 vCPUs (AMD EPYC).", "r²SCAN relaxation of the stack in our DFT code, 10 runs (385 atoms): 155 to 353 s each on 16 vCPUs (Intel Xeon)."]}